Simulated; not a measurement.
{"material": "amorphous SiO₂/largely crystalline HfO₂ with an oxide layer of 50% Mg and 50% Sc, at 10.9×10¹⁴ cations/cm²", "family": "thinner and thicker dipole layers between amorphous silica and largely crystalline hafnia", "design": {"dopant": "Sc", "codopant": "Mg", "share": 50, "cations": 12}, "added_cations_1e14_per_cm2": {"Mg": 5.44, "Sc": 5.44}, "method": "Learned potentials made this structure. NEP89 quenched the two films, and PET-MAD relaxed them, and then, with every mass set to 25 u, melted the middle of the stack at 5000 K, held it at 3200 K for 4.5 ps, cooled it to 1400 K in 9 ps and then to 100 K, and relaxed it. r²SCAN at 500 eV (PAW, Γ point, dipole correction) then relaxed it for up to 12 steps, towards 0.12 eV/Å. Atoms tagged 0 stayed where the potentials put them, and those tagged 2 moved as one body. The undoped stacks' and crystalline oxides' values were calculated beforehand in the DFT code, with the same PAW files. A threshold shift is the vacuum step of a blank, which is the same stack with a layer of HfO₂, less this stack's. The blank's layer has as many cations as this one. What HSE06 adds to the blank is taken from a blank with eight. No cell was tested for whether bonds still join the silica to the hafnia.", "check_against_measurements": "At this dose the method failed its check. With La, Al and Y, mean shifts from the blank were 0.37 V off, where predicting no shift gives 0.29, though the three came out in the measured order. From the stack with no layer, which wasn't the check's zero, they were 0.20 V off. The measured values were interpolated or scaled from other doses, and the other elements and quantities are unchecked at this one. Measured with Mg alone, in other stacks: −0.2 V (Ritzenthaler et al., ICICDT 2015) and −0.5 V (Sato et al., VLSI Symposium 2008), both at unknown doses. Measured with Sc alone, in other stacks: −0.05 V for a whole film of its oxide, with fixed charge taken out (Adachi et al., ECS Transactions 11(4), 157, 2007).", "limits": "There is no silicon channel, gate metal or fixed charge, and the layer was put at the interface by hand. The potentials have no explicit long-range electrostatics. PET-MAD's energies favour large dipoles more than r²SCAN's do, so it probably exaggerates differences between layers. The slab's free faces can set its gap. The melt's height is fixed by an assumed volume for each oxide, which the added thickness mostly repeats.", "note": "This is one small glass. Its step scatters from glass to glass by 0.6 to 1.2 V, depending on the layer, so only the mean of many is a prediction. A state's shares are as the DFT code divides it among the atoms, and another division would give other shares.", "zero_of_the_shifts": "The blank only adds HfO₂ to HfO₂, which should shift nothing, yet its vacuum step lies 0.41 ± 0.05 V from that of the stack with no layer, for an unknown cause. So the zero of these shifts is unsure by about that much, and those from the blank were mostly more negative than the measured ones.", "threshold_shift_of_all_cells_V": {"mean": -0.558, "standard_error": 0.078, "cells": 127, "mean_from_the_stack_with_no_layer": -0.146}, "r2SCAN": {"vacuum_step_hafnia_less_silica_eV": -0.062, "slab_gap_eV": 3.856, "highest_filled_state_shares": {"O": 0.96, "Si": 0.0, "Hf": 0.04, "Mg": 0.0, "Sc": 0.0}, "lowest_empty_state_shares": {"O": 0.48, "Si": 0.11, "Hf": 0.1, "Mg": 0.02, "Sc": 0.29}, "threshold_shift_V": -1.08, "largest_force_left_eV_per_angstrom": 0.113, "dopants": {"Mg": {"effective_coordination_number": 4.69, "oxygen_bond_angstrom": 2.054, "share_of_its_oxygens_on_Si": 0.58, "share_of_its_oxygens_on_Hf": 0.62}, "Sc": {"effective_coordination_number": 4.99, "oxygen_bond_angstrom": 2.074, "share_of_its_oxygens_on_Si": 0.54, "share_of_its_oxygens_on_Hf": 0.46}}, "Si_O_Si_bridges": 36, "oxygens_on_one_Si": 23, "O_O_bonds": 0}, "structure_from_the_learned_potentials": {"cell_angstrom": [10.5, 10.5, 29.0], "elements": "O O O O O O Si O Si Si Si O O O O O Si Si Si O O O O O O Si Si Si O O O Si O O O O Si O O O O Si O O O O Si Si O O Si Si O O Si O O O O O Si Si Si Si O O O Si O O O Si O O Hf O O Hf O Hf O O O Hf O Hf O O O O Hf O Hf Hf Hf Hf O O O O O O Hf O O O Hf O Hf O O O O Hf O O Hf Hf O O O Hf O O Hf O Hf O O O Hf Hf O O O Hf Hf O O O O Hf O O O Mg Sc O O O Sc Mg O O O Sc Mg O O Sc O Sc Sc O O O Mg Mg O Mg O", "tags": "101110011011010001010010011000100001011110010000100011110011111001010101211122122221221112212111211211222111121122221212211221122111221221112221111111111111111111111111111", "positions_angstrom": [[8.062, 2.304, 10.071], [5.072, 6.774, 6.362], [6.131, 5.335, 9.42], [1.68, 3.192, 10.989], [2.196, 8.517, 11.402], [7.881, 7.636, 6.025], [1.552, 8.604, 6.367], [9.324, 6.059, 11.912], [4.594, 5.124, 9.472], [4.148, 9.952, 6.2], [8.946, 7.601, 11.826], [4.06, 3.862, 10.314], [2.979, 3.093, 6.269], [3.638, 2.262, 12.49], [3.766, 5.393, 8.092], [9.77, 1.144, 8.457], [4.413, 2.364, 6.501], [5.03, 10.045, 15.535], [8.202, 1.289, 8.86], [5.909, 4.75, 16.963], [1.189, 4.68, 7.851], [5.832, 3.13, 6.193], [1.024, 0.301, 12.402], [2.469, 7.542, 7.232], [9.342, 5.638, 5.304], [2.327, 6.968, 10.884], [3.186, 2.61, 10.983], [9.357, 4.074, 5.75], [6.7, 7.83, 8.216], [0.802, 9.751, 7.231], [1.305, 6.548, 9.727], [0.252, 5.694, 8.712], [4.373, 0.968, 5.652], [9.897, 6.681, 7.712], [2.63, 5.498, 5.769], [5.792, 8.623, 10.498], [3.447, 0.871, 8.654], [7.965, 8.236, 15.718], [0.597, 9.888, 9.854], [7.384, 3.946, 11.88], [9.695, 2.763, 12.296], [7.42, 2.819, 6.473], [1.883, 1.278, 8.471], [10.125, 8.466, 16.894], [0.444, 3.66, 5.663], [4.423, 2.023, 8.089], [1.805, 4.212, 6.394], [0.62, 0.262, 8.47], [9.427, 0.302, 14.815], [3.784, 10.035, 7.792], [9.432, 7.019, 6.172], [6.34, 7.835, 6.639], [3.951, 6.632, 10.475], [9.801, 4.886, 9.728], [7.11, 8.728, 9.534], [2.064, 6.061, 12.204], [8.34, 2.939, 5.064], [7.462, 1.465, 7.406], [6.293, 6.398, 11.967], [3.56, 1.15, 10.254], [8.145, 2.54, 11.71], [5.192, 7.449, 11.452], [2.275, 5.414, 13.727], [3.541, 6.37, 6.817], [8.438, 3.956, 7.149], [7.613, 10.257, 9.293], [2.795, 9.296, 5.495], [8.516, 8.541, 17.241], [5.598, 9.187, 6.075], [8.267, 7.864, 10.346], [0.24, 7.899, 5.628], [0.888, 9.579, 11.403], [7.647, 3.147, 21.917], [1.138, 9.045, 14.793], [1.678, 2.927, 16.733], [10.339, 6.811, 14.864], [7.646, 10.148, 21.918], [3.808, 1.393, 22.414], [8.464, 1.386, 20.248], [1.143, 6.642, 23.51], [7.69, 1.395, 23.875], [10.175, 6.644, 22.116], [10.174, 3.144, 22.118], [9.237, 1.443, 16.838], [2.438, 4.893, 23.886], [1.143, 3.142, 23.51], [8.388, 10.105, 17.794], [5.822, 10.014, 19.468], [0.907, 6.436, 18.658], [7.69, 4.894, 23.873], [6.398, 3.142, 23.504], [3.59, 8.256, 20.061], [9.06, 4.893, 22.402], [1.98, 10.185, 16.321], [3.892, 2.568, 14.387], [7.716, 10.07, 19.835], [10.497, 1.392, 23.93], [1.136, 4.922, 16.457], [2.084, 1.594, 14.985], [5.251, 1.392, 23.936], [5.031, 1.186, 15.612], [7.7, 7.435, 18.079], [1.144, 10.142, 23.51], [10.496, 4.894, 23.932], [2.397, 6.646, 21.928], [9.085, 4.866, 20.131], [10.28, 4.7, 18.474], [6.569, 5.114, 19.752], [5.005, 4.572, 18.798], [10.173, 10.142, 22.119], [3.56, 9.703, 14.988], [5.959, 2.748, 18.77], [4.921, 10.142, 22.123], [6.397, 6.641, 23.503], [2.438, 1.396, 23.887], [5.25, 8.391, 23.935], [2.679, 6.562, 19.628], [9.06, 1.393, 22.402], [2.394, 8.437, 17.312], [2.395, 3.147, 21.927], [7.648, 6.646, 21.917], [7.677, 3.236, 19.762], [9.184, 5.454, 16.983], [2.438, 8.395, 23.884], [3.81, 8.392, 22.413], [8.707, 8.435, 20.305], [9.625, 8.68, 14.542], [5.25, 4.892, 23.935], [7.69, 8.394, 23.872], [0.707, 0.982, 17.186], [4.242, 9.415, 18.468], [1.105, 7.03, 16.518], [10.496, 8.391, 23.932], [4.921, 3.142, 22.123], [1.246, 3.39, 18.578], [6.397, 10.141, 23.504], [9.061, 8.392, 22.402], [3.763, 6.07, 17.966], [8.962, 2.974, 18.201], [3.649, 4.94, 20.278], [4.922, 6.642, 22.121], [3.808, 4.892, 22.414], [2.395, 10.148, 21.928], [3.632, 3.429, 16.38], [7.988, 5.002, 14.66], [6.315, 7.967, 13.896], [0.269, 1.545, 13.79], [10.268, 2.793, 15.604], [0.969, 4.444, 13.683], [5.854, 3.051, 14.217], [0.23, 4.382, 11.573], [7.76, 5.354, 10.499], [2.524, 6.622, 14.841], [7.585, 1.278, 12.492], [8.14, 8.158, 13.122], [7.288, 6.066, 16.288], [4.238, 5.538, 15.933], [5.773, 6.382, 14.898], [4.49, 8.025, 12.759], [6.943, 1.22, 14.321], [5.342, 9.141, 16.83], [6.424, 4.868, 13.494], [9.886, 4.809, 15.113], [7.512, 1.912, 16.081], [3.306, 0.422, 17.693], [10.248, 8.595, 12.075], [2.831, 8.42, 13.76], [7.869, 6.645, 19.925], [3.657, 4.599, 13.935], [5.853, 2.716, 16.694], [6.166, 9.84, 14.401]]}, "structure_after_r2SCAN": {"cell_angstrom": [10.5, 10.5, 29.0], "elements": "O O O O O O Si O Si Si Si O O O O O Si Si Si O O O O O O Si Si Si O O O Si O O O O Si O O O O Si O O O O Si Si O O Si Si O O Si O O O O O Si Si Si Si O O O Si O O O Si O O Hf O O Hf O Hf O O O Hf O Hf O O O O Hf O Hf Hf Hf Hf O O O O O O Hf O O O Hf O Hf O O O O Hf O O Hf Hf O O O Hf O O Hf O Hf O O O Hf Hf O O O Hf Hf O O O O Hf O O O Mg Sc O O O Sc Mg O O O Sc Mg O O Sc O Sc Sc O O O Mg Mg O Mg O", "tags": "101110011011010001010010011000100001011110010000100011110011111001010101211122122221221112212111211211222111121122221212211221122111221221112221111111111111111111111111111", "positions_angstrom": [[8.049, 2.354, 10.012], [5.072, 6.774, 6.362], [6.13, 5.28, 9.343], [1.646, 3.184, 10.883], [2.176, 8.514, 11.369], [7.881, 7.636, 6.025], [1.552, 8.604, 6.367], [9.267, 6.031, 11.859], [4.594, 5.105, 9.459], [4.148, 9.952, 6.2], [8.911, 7.575, 11.762], [4.048, 3.867, 10.325], [2.979, 3.093, 6.269], [3.528, 2.246, 12.465], [3.766, 5.393, 8.092], [9.77, 1.144, 8.457], [4.413, 2.364, 6.501], [4.87, 10.078, 15.405], [8.202, 1.289, 8.86], [5.741, 4.751, 16.801], [1.189, 4.68, 7.851], [5.832, 3.13, 6.193], [0.968, 0.278, 12.368], [2.469, 7.542, 7.232], [9.342, 5.638, 5.304], [2.322, 6.974, 10.83], [3.147, 2.604, 10.951], [9.357, 4.074, 5.75], [6.7, 7.83, 8.216], [0.802, 9.751, 7.231], [1.296, 6.584, 9.671], [0.252, 5.694, 8.712], [4.373, 0.968, 5.652], [9.897, 6.681, 7.712], [2.63, 5.498, 5.769], [5.779, 8.652, 10.474], [3.447, 0.871, 8.654], [7.788, 8.242, 15.518], [0.581, 9.86, 9.824], [7.29, 3.931, 11.825], [9.625, 2.789, 12.238], [7.42, 2.819, 6.473], [1.883, 1.278, 8.471], [9.919, 8.463, 16.721], [0.444, 3.66, 5.663], [4.423, 2.023, 8.089], [1.805, 4.212, 6.394], [0.62, 0.262, 8.47], [9.395, 0.286, 14.722], [3.784, 10.035, 7.792], [9.432, 7.019, 6.172], [6.34, 7.835, 6.639], [3.943, 6.645, 10.422], [9.788, 4.88, 9.694], [7.102, 8.74, 9.522], [2.022, 6.032, 12.106], [8.34, 2.939, 5.064], [7.462, 1.465, 7.406], [6.255, 6.38, 11.843], [3.57, 1.143, 10.246], [8.085, 2.552, 11.65], [5.167, 7.468, 11.407], [2.201, 5.402, 13.634], [3.541, 6.37, 6.817], [8.438, 3.956, 7.149], [7.61, 10.267, 9.289], [2.795, 9.296, 5.495], [8.305, 8.548, 17.054], [5.598, 9.187, 6.075], [8.268, 7.857, 10.278], [0.24, 7.899, 5.628], [0.855, 9.558, 11.375], [7.34, 3.164, 21.708], [1.05, 8.953, 14.732], [1.494, 2.97, 16.622], [10.202, 6.793, 14.698], [7.339, 10.165, 21.708], [3.501, 1.41, 22.205], [8.218, 1.404, 20.035], [0.836, 6.659, 23.3], [7.384, 1.412, 23.665], [9.868, 6.661, 21.906], [9.867, 3.161, 21.908], [9.091, 1.442, 16.732], [2.131, 4.91, 23.676], [0.836, 3.159, 23.301], [8.176, 10.108, 17.6], [5.612, 9.939, 19.26], [0.689, 6.455, 18.481], [7.383, 4.911, 23.663], [6.09, 3.158, 23.295], [3.357, 8.262, 19.906], [8.753, 4.91, 22.192], [1.82, 10.215, 16.21], [3.754, 2.572, 14.358], [7.482, 10.082, 19.65], [10.19, 1.409, 23.721], [0.979, 4.939, 16.297], [1.934, 1.615, 14.898], [4.944, 1.408, 23.726], [4.899, 1.208, 15.561], [7.49, 7.417, 17.862], [0.836, 10.158, 23.301], [10.189, 4.911, 23.722], [2.09, 6.663, 21.719], [8.811, 4.901, 19.934], [10.054, 4.717, 18.336], [6.292, 5.118, 19.545], [4.736, 4.538, 18.609], [9.866, 10.159, 21.909], [3.397, 9.802, 14.833], [5.747, 2.733, 18.588], [4.614, 10.159, 21.913], [6.09, 6.658, 23.294], [2.131, 1.413, 23.677], [4.943, 8.408, 23.726], [2.446, 6.581, 19.462], [8.754, 1.41, 22.193], [2.225, 8.441, 17.185], [2.088, 3.164, 21.718], [7.341, 6.663, 21.708], [7.437, 3.255, 19.582], [9.035, 5.461, 16.8], [2.131, 8.412, 23.674], [3.503, 8.409, 22.203], [8.446, 8.44, 20.087], [9.537, 8.689, 14.429], [4.943, 4.909, 23.726], [7.382, 8.411, 23.662], [0.555, 1.01, 17.08], [4.037, 9.33, 18.28], [0.943, 7.037, 16.371], [10.189, 8.408, 23.723], [4.614, 3.159, 21.913], [1.038, 3.434, 18.452], [6.09, 10.158, 23.295], [8.754, 8.409, 22.192], [3.579, 6.12, 17.793], [8.756, 3.002, 18.03], [3.384, 4.937, 20.069], [4.615, 6.658, 21.911], [3.501, 4.909, 22.204], [2.088, 10.165, 21.718], [3.451, 3.47, 16.297], [7.826, 4.985, 14.523], [6.292, 8.014, 13.896], [0.156, 1.568, 13.722], [10.12, 2.802, 15.47], [0.904, 4.428, 13.581], [5.715, 3.047, 14.126], [0.201, 4.364, 11.507], [7.718, 5.338, 10.471], [2.424, 6.618, 14.727], [7.547, 1.254, 12.376], [8.062, 8.181, 12.996], [7.13, 6.046, 16.16], [4.103, 5.604, 15.809], [5.646, 6.389, 14.757], [4.448, 8.012, 12.71], [6.776, 1.254, 14.162], [5.159, 9.08, 16.632], [6.252, 4.869, 13.389], [9.728, 4.812, 14.941], [7.418, 1.917, 15.887], [3.158, 0.392, 17.565], [10.228, 8.548, 12.02], [2.757, 8.415, 13.68], [7.578, 6.659, 19.729], [3.585, 4.601, 13.843], [5.795, 2.741, 16.552], [5.999, 9.897, 14.257]]}, "run_times": ["melt and quench of 2 cells with the learned potential PET-MAD, 64 runs (171 atoms): 2,186 to 6,576 s each on 4 vCPUs (AMD EPYC, Intel Xeon).", "r²SCAN relaxation, 127 runs (171 atoms): 106 to 808 s each on 16 vCPUs (AMD EPYC, Intel Xeon).", "HSE06 single point, 4 runs (171 atoms): 643 to 748 s each on 16 vCPUs (AMD EPYC)."]}